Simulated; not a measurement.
{"formula": "Ba8Ni6N7", "space_group": "C2/c", "property": "refractive index and optical absorption", "method": {"name": "r²SCAN by independent particles, moved to HSE06's gap, without excitons, local fields, phonons or spin–orbit coupling", "program": "dft", "known_error": "We have no test on magnets, and in our tests on 54 other crystals with direct gaps over 1.2 eV, it missed the refractive index measured below the gap by 3% on average."}, "notes": ["HSE06 can open a false gap in a magnetic chalcogenide, pnictide or intermetallic compound of V, Cr, Fe, Co or Ni that is really a metal, or make a real gap far too wide: in one of our tests three times the measured one.", "The onsets share the error of HSE06's gap. In our tests on 44 magnetic insulators of 3d metals, HSE06 missed the measured gap, mostly an edge of absorption, by 0.7 eV on average, and was usually too wide.", "Coordinates of k are in the reciprocal axes of the conventional cell.", "The remaining notes are on the crystal's structure and ground state.", "r²SCAN can choose the wrong magnetic order, or give one to a crystal that really has none."], "caution": "Some of these results are doubtful; see the notes after them.", "structure": {"cell": {"a": 9.517, "b": 16.61, "c": 12.004, "beta": 107.03}, "sites": [["Ba", "4e", 0, 0.2473, 0.25], ["Ba", "4e", 0, 0.9177, 0.25], ["Ba", "8f", 0.0651, 0.298, 0.6033], ["Ba", "8f", 0.0855, 0.4678, 0.1429], ["Ba", "8f", 0.207, 0.0896, 0.1001], ["Ni", "8f", 0.1391, 0.0793, 0.3858], ["Ni", "8f", 0.2475, 0.119, 0.6013], ["Ni", "8f", 0.2479, 0.2085, 0.8669], ["N", "4c", 0.25, 0.25, 0], ["N", "4e", 0, 0.0851, 0.25], ["N", "4e", 0, 0.5922, 0.25], ["N", "8f", 0.1946, 0.4418, 0.5001], ["N", "8f", 0.238, 0.1691, 0.7286]], "relaxed_in": "r²SCAN", "starting_structure": "a calculated one from the Materials Project"}, "values": {"refractive_index_at_long_wavelengths": 4.25, "electronic_permittivity": 19.7, "refractive_index_at_589_nm": 2.13, "refractive_index_at_589_nm_by_polarisation": {"nearly perpendicular to the ab plane": 1.12, "along b": 2.62, "at 6° from a": 2.68}, "birefringence_at_long_wavelengths": 2.866, "birefringence_at_589_nm": 1.557, "abbe_number": null, "onset_of_direct_absorption_at_1_per_μm_eV": 0.79, "onset_above_band_gap_eV": 0.0, "onset_of_direct_absorption_at_10_per_μm_eV": 0.82, "direct_absorption_at_589_nm_per_μm": 31, "efficiency_of_an_ideal_solar_cell_0.5_μm_thick_by_direct_absorption_percent": 25.7}, "ground_state": {"method": "r²SCAN", "program": "dft", "energy_above_hull_meV_per_atom": null, "magnetic_order": "ferrimagnetic"}, "notes_on_the_results": {"notes": ["Every transition is moved up by 0.58 eV, which makes the least direct gap 0.79 eV, as in HSE06. That is also its band gap.", "The transition across r²SCAN's least direct gap, at a point near k = (0.27, 0.03, 0.13), is forbidden or nearly so: its Kane energy 2|p|²/m is under 0.01 eV. The first transition at that point whose mean Kane energy is 1 eV or more lies 2.20 eV higher. But absorption is strong just above that gap, so the transition across the least direct gap doesn't describe the edge.", "The polarisations' onsets lie close together: their spread, from where one reaches 1 per μm to where all do, is 0.02 eV.", "Up to 8 eV, the mean ε₂, smoothed, has peaks of 31 at 1.0 eV and 7.3 at 3.4 eV.", "Light of 589 nm lies above the direct gap, so the index there is the real part of a complex one, which we haven't tested and which can change fast with the wavelength. The mean index rises by 0.3699 from 656 to 486 nm, for an Abbe number of 3.1, which doesn't count, since the crystal absorbs at or near those wavelengths.", "The mean indices, the absorption, its onsets and the efficiency are from n and k averaged over the three principal polarisations, whose permittivities are the eigenvalues of the complex tensor. The electronic permittivity is the mean of those eigenvalues in the static limit, and so needn't be the mean index squared. At 589 nm the three polarisations have indices of 1.12, 2.62 and 2.66, and coefficients 4πk/λ of 61, 14 and 17 per μm. Where the polarisations differ much, a real film or powder can be far from their mean, depending on its grains' size and orientation. For the first polarisation, ε₁ is negative, and a flat face would reflect 65% of the light, so the coefficient says how fast light dies away inside the crystal, and not how much of a beam is absorbed. Strong transitions at lower photon energies push at least one polarisation's ε₁ near or below zero there. Local fields and those transitions' lifetimes would move and weaken that resonance, so the values at this wavelength are only rough.", "Sunlight (AM1.5G) offers 55.4 mA/cm² above the band gap of 0.79 eV, of which a film 500 nm thick on a mirror, with no reflection at its front, absorbs 55.3. With only the radiative loss of a perfect absorber with that gap, a film's efficiency would be 25.7%. That is as uncertain as the absorption near the edge.", "The shift exceeds the gap that it corrects, so the strength of the absorption near the edge is uncertain. Where that absorption is strong, the index is uncertain too, even at long wavelengths. In a magnet one shift for all transitions is crude, and those within an ion's own shell, which colour many such crystals, are missing. Its magnetic order, with its orbitals, has less symmetry than the given structure, and so adds to any difference between polarisations. Domains, or warmth, would average that part out.", "The remaining notes are on the crystal's structure and ground state.", "In its magnetic order, a distortion shifts atoms by up to 0.02 Å, which is averaged out in the structure that is given.", "Calculated moments can open a gap as narrow as this crystal's in one that is really a metal, as r²SCAN's do in TaSe₂, though a real gap may also be wider."]}, "run_times": {"this_property": ["HSE06 single point with band energies, 2 runs (42 atoms, 8 k-points, spin-polarised): 6.3 min (bands at 5 k-points) and 11 min (bands at 8 k-points) on 32 vCPUs (AMD EPYC).", "PBEsol+U single point, 4 runs (42 atoms, 3 k-points, spin-polarised): 34 to 53 s each on 4 vCPUs (AMD EPYC), summing to 3.0 min.", "PBEsol+U search for the lowest filling of the orbitals (42 atoms, 3 k-points, spin-polarised, light settings): 3.9 min on 4 vCPUs (AMD EPYC).", "HSE06 single point with band energies (42 atoms, 8 k-points, bands at 8 k-points, spin-polarised): 46 min on 32 vCPUs (AMD EPYC).", "r²SCAN single point with independent-particle optics (42 atoms, 96 k-points, 310 empty bands, spin-polarised): 3.2 h on 32 vCPUs (AMD EPYC).", "r²SCAN single point with independent-particle optics (42 atoms, 96 k-points, 1 k-point for the optics, 191 empty bands, spin-polarised): 27 min on 16 vCPUs (AMD EPYC).", "Together these used 146 vCPU-hours."]}}